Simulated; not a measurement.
{"formula": "Pa2Os3Si", "space_group": "R-3m", "property": "optical response and colour of a metal", "method": {"name": "r²SCAN", "program": "dft", "known_error": "In our tests on 21 metals, its reflectance near 633 nm missed the measured one by 4 percentage points in the median, but by 19 to 28 in copper, TiN and AuAl₂, and in an earlier test by 38 in VN."}, "notes": ["The spectrum is that of independent particles, without local fields or spin–orbit coupling. The free electrons' damping isn't calculated, but taken as 0.1 eV. The transitions between bands are smeared by 0.1 eV, and their lifetimes, which would smooth peaks and dips, are left out.", "A reflectance is a flat surface's at normal incidence, and the colour is that of its mirror reflection in daylight. They and ε are means over polarisations. The film is free-standing and has that mean ε, and the sunlight is AM1.5G. The sphere is far smaller than the wavelength, and a value for a range is a mean over photon energy.", "Correlation, which makes the electrons of a narrow f band heavier, is left out, so the real plasma energies are probably lower. r²SCAN misplaces the f levels of Pa, so the transitions from or to them are unreliable.", "The lowest plasmon is taken as the first energy at which ε₁ rises through zero with an ε₂ under 2, or under 5 if that zero is sharp. The strongest peak of energy loss can lie far higher. Over 8 eV ε₁ often grazes zero, so the plasmon can be many eV wide, and another zero could have counted. Its energy hasn't been tested against measurement.", "The remaining notes are on the crystal's structure and ground state.", "Few compounds of Pa have been made, so a missing competing phase is likelier than usual.", "DFT can miss strong correlation in the 5f bands of protactinium, so the real states at the Fermi level may be quite different."], "values": {"unscreened_plasma_energy_of_free_electrons_eV": 3.06, "least_unscreened_plasma_energy_over_polarisations_eV": 2.58, "polarisation_of_plasmon_and_onset": "along c", "lowest_plasmon_eV": 17.57, "interband_onset_eV": null, "reflectance_percent": {"450 nm": 61, "550 nm": 60, "633 nm": 62, "650 nm": 62}, "permittivity_at_633_nm": {"ε1": 1.4, "ε2": 36}, "interband_ε2": {"0.5 eV": 81, "0.75 eV": 74, "1 eV": 54, "1.25 eV": 54, "1.5 eV": 42, "2 eV": 35, "3 eV": 22, "5 eV": 12}, "colour_CIELAB": {"L*": 82, "a*": 1, "b*": 0, "C*": 1}, "sunlight_absorbed_by_an_opaque_piece_percent": 37, "daylight_through_a_10_nm_film_percent": 13, "width_of_hyperbolic_range_eV": 0.0, "absorption_of_a_small_sphere_in_water_um2_per_um3": {"400 to 700 nm": 9.1, "700 to 1350 nm": 2.9}, "mean_interband_ε2_from_800_to_2500_nm": 61}, "structure": {"cell": {"a": 5.601, "c": 11.507}, "sites": [["Pa", "6c", 0, 0, 0.3756], ["Os", "9d", 0.5, 0, 0.5], ["Si", "3a", 0, 0, 0]], "relaxed_in": "r²SCAN", "starting_structure": "a calculated one from the Alexandria database"}, "ground_state": {"method": "r²SCAN", "program": "dft", "energy_above_hull_meV_per_atom": 22, "magnetic_order": "none"}, "notes_on_the_results": {"notes": ["The free electrons' plasma energy is 3.06 eV (2.6 across c and 3.8 along c). The plasmon is given for light polarised along c, where the crystal conducts best. That polarisation's ε₁ first rises through zero at 0.37 eV, but with an ε₂ of 195 that is too damped to count as a plasmon. The lowest zero that is sharp, or has little loss, is the plasmon at 17.57 eV.", "For light polarised along c, the ε₂ of the transitions between bands is already over 1 at 0.3 eV, the lowest energy that is looked at, so no onset is given. A clear window, in which it stays under 1 just above the plasmon, is looked for only where the plasmon lies under 5 eV.", "At 633 nm, by axis, ε is 3.5 + 34i across c and −2.9 + 40i along c. Depending on the polarisation, it reflects 60% across c and 65% along c, a contrast of 5 points.", "The absorption of a small sphere of it in water has no strong, clear peak between 0.5 and 5 eV, but rises to 43 μm² per μm³ by 5 eV. The sphere's plasmon needs ε₁ near −3.5 and a small ε₂.", "From 0.63 eV to 2.62 eV, ε₁ is negative for one polarisation and positive for another. But to count as hyperbolic it has to be larger in size than ε₂ in both, and no such range is 0.05 eV wide. Within that stretch it comes nearest at 0.84 eV, where ε is 28 + 48i across c and −33 + 95i along c."]}, "run_times": {"this_property": ["r²SCAN single point with independent-particle optics (6 atoms, 676 k-points, 338-point k-mesh for the optics, 112 bands, k·p interpolation between the k-points): 87 s on 4 vCPUs (Intel Xeon)."]}}